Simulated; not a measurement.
{"formula": "HfPd3", "space_group": "P6_3/mmc", "property": "relaxed structure and formation energy", "method": {"name": "r²SCAN", "program": "dft", "known_error": "On alloys and other crystals with few anions or none in our tests, it missed measured formation enthalpies by 0.05 eV per atom and volumes by 1.5% on average."}, "notes": ["A learned potential took the relaxation's first steps, and DFT finished it. No distortion of lower symmetry was looked for, except any that an order of spins or orbitals brings, so the crystal may be unstable against one.", "The values with spin–orbit coupling rest on a further run, with no atom moved. All the others leave it out.", "The hull is built from a list of measured and predicted phases of these elements, in the same method. Most of those were relaxed by a learned potential and then loosely by DFT, which in a few left the potential's cell as it was.", "In our tests the cohesive energies of 22 transition metals missed by 0.4 eV per atom on average, and a compound carries its elements' errors in proportion.", "The states at the Fermi level are averaged over about 0.1 eV.", "A label such as Hf1 counts that element's sites, in the structure's order.", "The relaxed crystal is itself among the listed phases, one from the Materials Project."], "structure": {"cell": {"a": 5.62, "c": 9.228}, "sites": [["Hf", "2a", 0, 0, 0], ["Hf", "2c", "1/3", "2/3", 0.25], ["Pd", "6g", 0.5, 0, 0], ["Pd", "6h", 0.8309, 0.6618, 0.25]], "relaxed_in": "r²SCAN", "before_relaxation": {"source": "a measured one from the Crystallography Open Database", "space_group": "P6_3/mmc", "cell": {"a": 5.595, "c": 9.192}, "sites": [["Hf", "2a", 0, 0, 0], ["Hf", "2c", "1/3", "2/3", 0.25], ["Pd", "6g", 0.5, 0, 0], ["Pd", "6h", 0.833, 0.666, 0.25]]}}, "values": {"formation_energy_eV_per_atom": -0.881, "energy_above_hull_meV_per_atom": 0, "cohesive_energy_eV_per_atom": 5.55, "band_gap_eV": 0.0, "states_at_fermi_level_per_eV_per_atom": 0.15, "unenhanced_sommerfeld_coefficient_mJ_per_K2_per_mol_of_atoms": 0.36, "density_g_per_cm3": 13.1, "volume_Å3_per_atom": 15.78, "magnetic_order": "none", "formation_energy_with_spin_orbit_eV_per_atom": -0.881, "band_gap_with_spin_orbit_eV": 0.0, "states_at_fermi_level_with_spin_orbit_per_eV_per_atom": 0.15, "dimensions_of_bonding": 3, "is_polar": false, "nearest_neighbours_Å": {"Pd–Pd": 2.77, "Hf–Pd": 2.81}, "neighbours": {"Hf1": "12 Pd (6 at 2.81 and 6 at 2.83 Å) [cuboctahedron]", "Hf2": "12 Pd (6 at 2.81 and 6 at 2.82 Å) [anticuboctahedron]", "Pd1": "8 Pd at 2.81 Å and 4 Hf (2 at 2.81 and 2 at 2.82 Å) [cuboctahedron]", "Pd2": "8 Pd (2 at 2.77, 4 at 2.81 and 2 at 2.85 Å) and 4 Hf (2 at 2.81 and 2 at 2.83 Å) [anticuboctahedron]"}, "shortest_distances_of_other_pairs_Å": {"Hf–Hf": 3.98}, "lowest_mixture_of_other_formulas": [{"formula": "Hf3Pd7", "space_group": "C2/m", "share_of_atoms": 0.5, "formation_energy_eV_per_atom": -0.795, "structure_is_from": "Alexandria"}, {"formula": "HfPd4", "space_group": "P4/mmm", "share_of_atoms": 0.5, "formation_energy_eV_per_atom": -0.725, "structure_is_by_analogy": true}], "energy_above_that_mixture_meV_per_atom": -121}, "measured": ["Measured at an unlisted temperature: a = 5.595 Å and c = 9.192 Å (Transactions of the Metallurgical Society of AIME 215, 976, 1959; COD 1523506). The relaxed volume is 1.3% larger. In the measured cell, the relaxed fractional coordinates put every atom within 0.02 Å of its measured place.", "The measured enthalpy of formation is −0.917 eV per atom, taken here to be of the form with space group P6_3/mmc (quoted by Surucu et al., Brazilian Journal of Physics, 2015).", "A measured enthalpy of formation is usually for about 298 K, and from the elements in their standard states. It includes zero-point motion and the heat that the compound and its elements take up from 0 K, which a calculated formation energy leaves out.", "Measured: formation enthalpy -0.9172 eV/atom (powder, direct synthesis calorimetry).", "Measured: formation enthalpy -354 kJ/mol.", "Measured: formation enthalpy -0.917 eV per atom.", "Measured: volume 15.57 Å³/atom (diffraction)."], "notes_on_the_results": {"notes": ["The formation energy is relative to hcp Hf and fcc Pd (ferromagnetic in r²SCAN, unlike the real metal; the moments lower it by about 10 meV per atom).", "Another structure of this formula, in space group P6_3/mmc too but with its atoms arranged differently, lies 8 meV per atom above the crystal.", "No lower state came from starting with parallel spins.", "Its electrons could fill whole bands, but these overlap the next by at least 1.11 eV."]}, "run_times": {"relaxation_and_ground_state": ["r²SCAN single point, 5 runs (16 atoms): from 17 s (196 k-points, light settings) to 98 s (196 k-points, spin-polarised, light settings) on 4 vCPUs, summing to 4.8 min.", "r²SCAN relaxation (16 atoms, 196 k-points, 5 steps): 75 s on 16 vCPUs (Intel Xeon).", "r²SCAN single point with band energies (16 atoms, 245 k-points, bands at 90 k-points): 12 s on 16 vCPUs (AMD EPYC).", "r²SCAN single point with density of states (16 atoms, 100 k-points, 800-point k-mesh for the density of states): 16 s on 16 vCPUs (AMD EPYC).", "r²SCAN+SOC single point with density of states (16 atoms, 100 k-points, 800-point k-mesh for the density of states): 5.4 min on 16 vCPUs (Intel Xeon).", "Together these used 2.2 vCPU-hours."]}}